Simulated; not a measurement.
{"formula": "PdBe5", "space_group": "F-43m", "property": "surface energy and work function", "of": {"face": "(1 1 0)", "termination": "half a plane of Be, with PdBe3 at 1.06 Å beneath it as cut"}, "method": {"name": "r²SCAN on a slab", "program": "dft", "known_error": "In our r²SCAN tests, work functions were 0.2 eV too low on average and up to 0.7 (37 faces of 16 crystals), and five elements' mean surface energies within 21% of measurement; compounds' are untested."}, "notes": ["The surface stress is rough: in our test on one face of a metal, it went from 0.8 to 1.9 N/m with the mesh and the thickness.", "The cut leaves half of one plane on each side, and a face that ends in a whole plane can have very different values.", "The cut breaks 55.5 Be–Be (2.11 to 2.48 Å) and 31.7 Pd–Be (2.48 to 2.59 Å) bonds per nm², for the two new faces together.", "The slab is bare and stoichiometric. A learned potential (PET-OMat) chose its cut and starting positions, from which r²SCAN relaxed it. A reconstruction may have been missed, and no other thickness was tried."], "structure": {"cell": {"a": 5.975}, "sites": [["Pd", "4a", 0, 0, 0], ["Be", "4c", 0.25, 0.25, 0.25], ["Be", "16e", 0.6248, 0.6248, 0.6248]], "relaxed_in": "r²SCAN", "starting_structure": "a calculated one from the Materials Project", "slab": {"atoms": 30, "thickness_A": 10.6, "surface_cell": {"a": 4.23, "b": 5.98, "gamma": 90.0}}}, "values": {"surface_energy_J_per_m2": 2.47, "work_function_eV": 4.49, "tensile_surface_stress_averaged_over_directions_N_per_m": 1.7, "outer_atoms_move_out_from_slab_middle_A": {"Be": -0.15}}, "ground_state": {"method": "r²SCAN", "program": "dft", "energy_above_hull_meV_per_atom": 0, "magnetic_order": "none"}, "notes_on_the_results": {"notes": ["Another cut of this face gives 2.44 J/m², as the mean of its two sides."]}, "run_times": {"this_property": ["The learned potential PET-OMat, first guess at the structure, which DFT may not use (6 atoms): 11 s on 4 vCPUs (Intel Xeon).", "The learned potential PET-OMat, screening and relaxations of candidate slabs, 3 runs (at most 112 atoms): from 39 s (1 face) to 1.8 min (7 faces) on 16 vCPUs, summing to 3.4 min.", "r²SCAN relaxation in a fixed cell, 5 runs (cell with vacuum): from 14 s (30 atoms, 81 k-points, 5 steps) to 39 s (60 atoms, 49 k-points, 5 steps) on 16 vCPUs (AMD EPYC), summing to 2.0 min.", "r²SCAN single point, 6 runs: from 10 s (30 atoms, 169 k-points, cell with vacuum) to 45 s (60 atoms, 100 k-points, cell with vacuum) on 16 vCPUs (AMD EPYC), summing to 2.5 min.", "r²SCAN single point, 3 runs (6 atoms): from 34 s (3,211 k-points) to 79 s (4,030 k-points) on 4 vCPUs (AMD EPYC), summing to 2.5 min.", "Together these used 2.3 vCPU-hours.", "These runs were for 5 cuts of its faces together."]}}